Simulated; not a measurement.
{"formula": "PtZnBi", "space_group": "F-43m", "property": "Bader charges", "method": {"name": "r²SCAN, with Bader's analysis of the density", "program": "our DFT code", "known_error": "In our tests on over 100 crystals, our DFT code's and VASP's mean charges of an element differed by 0.01 e in the median, and by about 0.3 e at most, in perchlorates, where our DFT code's match a calculation with all the electrons."}, "notes": ["A Bader charge is not an oxidation state: in a salt it's usually smaller, and in an alloy it also counts how the atoms share the space.", "Our own script averages the atoms' charges, and gives any maximum of the density on a bond between two like atoms of a non-metal or metalloid to those atoms.", "Electrons between the atoms, as in an electride, count as an atom's unless the density has a maximum there.", "The values leave out spin–orbit coupling."], "structure": {"cell": {"a": 6.355}, "sites": [["Pt", "4a", 0, 0, 0], ["Zn", "4c", 0.25, 0.25, 0.25], ["Bi", "4d", 0.75, 0.75, 0.75]], "relaxed_in": "r²SCAN", "starting_structure": "a calculated one from the Alexandria database"}, "values": {"mean_charges_e": {"Pt": -1.08, "Zn": 0.52, "Bi": 0.56}, "mean_basin_volumes_Å3": {"Pt": 24.4, "Zn": 15.1, "Bi": 24.7}}, "ground_state": {"method": "r²SCAN", "program": "our DFT code", "energy_above_hull_meV_per_atom": 133, "magnetic_order": "none"}, "run_times": {"this_property": ["Our DFT code, r²SCAN single point with Bader charges (3 atoms, 15×15×15 k-mesh): 11 s on 4 vCPUs (AMD EPYC)."]}}